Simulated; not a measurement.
{"series": "Capture at the levels of C_Si–H_i in β-Si₃N₄", "what_changes": "the charge", "about": "These values are gathered from the members' own records, and the series may have further members that aren't given here. A pair of members is compared in the methods that have both. The methods disagree on it if two put it in opposite orders, each by more than any stated margin, and it's otherwise too close to tell if one is within that margin. Signs are counted likewise. A percentage is null where the mean size is within the margin. Agreement between methods doesn't show that they're right.", "quantities": [{"quantity": "the level above the valence band, in eV", "methods_and_checks": ["DFT, in supercells of 120 to 224 sites, with the screened hybrid HSE06, r²SCAN with 1/ε∞ of exact exchange (DD-r²SCAN), the middle-range hybrid HISS and plain r²SCAN. Each has its own band edges and its own curves, along the line between the two charges' minima. A small v is a vacancy. HSE06's levels passed their lab check, missing 55 measured ones, mostly in Si, Ge and GaN, by 0.13 eV on average (10% of the gap), while HISS's and r²SCAN's failed it. HSE06's differences within a host missed by 0.14 eV, nearly their own mean size, its only three in oxides were about 0.4 eV too shallow, and no gate oxide or silicon nitride was checked."], "members": [{"member": "(+1/0)", "note": "0 is never the stable charge. Its own record has further notes.", "HSE06": 2.96, "DD-r²SCAN": 3.38, "HISS": 3.37, "r²SCAN": 2.29}, {"member": "(-1/-2)", "note": "-2 is never the stable charge. Its own record has further notes. In C_Si–H_i(-1), C has left its site. In C_Si–H_i(-2), C has left its site.", "HSE06": 4.89, "DD-r²SCAN": 5.24, "HISS": 5.33, "r²SCAN": 4.11}], "agreement": {"margin": 0.03, "all methods": {"on_each_member's_sign": {"disagree": 0}, "on_each_pair's_order": {"disagree": 0}}, "DD-r²SCAN against HSE06": {"on_each_member's_sign": {"disagree": 0}, "on_each_pair's_order": {"disagree": 0}, "mean_difference": 0.385, "mean_absolute_difference_as_percent_of_the_mean_size": 9.8, "mean_absolute_difference_in_changes_between_members_as_percent_of_their_mean_size": 3.6}, "HISS against HSE06": {"on_each_member's_sign": {"disagree": 0}, "on_each_pair's_order": {"disagree": 0}, "mean_difference": 0.425, "mean_absolute_difference_as_percent_of_the_mean_size": 10.8, "mean_absolute_difference_in_changes_between_members_as_percent_of_their_mean_size": 1.6}, "r²SCAN against HSE06": {"on_each_member's_sign": {"disagree": 0}, "on_each_pair's_order": {"disagree": 0}, "mean_difference": -0.725, "mean_absolute_difference_as_percent_of_the_mean_size": 18.5, "mean_absolute_difference_in_changes_between_members_as_percent_of_their_mean_size": 5.7}}}, {"quantity": "the mean of the two charges' relaxation energies, in eV", "methods_and_checks": ["DFT, in supercells of 120 to 224 sites, with the screened hybrid HSE06, r²SCAN with 1/ε∞ of exact exchange (DD-r²SCAN), the middle-range hybrid HISS and plain r²SCAN. Each has its own band edges and its own curves, along the line between the two charges' minima. A small v is a vacancy. These missed their lab check: 20 in HSE06, mostly in GaN, were too large by 0.17 eV on average (53% of their mean), as an offset and not a factor, though changes within a host were good to 28%."], "members": [{"member": "(+1/0)", "note": "0 is never the stable charge. Its own record has further notes.", "HSE06": 1.1, "DD-r²SCAN": 1.2, "HISS": 1.19, "r²SCAN": 1.09}, {"member": "(-1/-2)", "note": "-2 is never the stable charge. Its own record has further notes. In C_Si–H_i(-1), C has left its site. In C_Si–H_i(-2), C has left its site. HSE06's, DD-r²SCAN's, HISS's and r²SCAN's rest on an extended curve.", "HSE06": 2.15, "r²SCAN": 2.01}]}, {"quantity": "the classical barrier to capturing an electron, in eV, where the level is in the gap and the curves give one under 2.5", "methods_and_checks": ["DFT, in supercells of 120 to 224 sites, with the screened hybrid HSE06, r²SCAN with 1/ε∞ of exact exchange (DD-r²SCAN), the middle-range hybrid HISS and plain r²SCAN. Each has its own band edges and its own curves, along the line between the two charges' minima. A small v is a vacancy. These missed their lab check: half of 16 in HSE06 were 0.12 to 2.3 eV where the measured activation energy is under 0.09, so a high one doesn't show that the real capture is slow."], "members": [{"member": "(+1/0)", "note": "0 is never the stable charge. Its own record has further notes. HSE06's is not found, as too few points count."}, {"member": "(-1/-2)", "note": "-2 is never the stable charge. Its own record has further notes. In C_Si–H_i(-1), C has left its site. In C_Si–H_i(-2), C has left its site. HSE06's, DD-r²SCAN's, HISS's and r²SCAN's rest on an extended curve."}]}]}